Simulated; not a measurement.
{"formula": "AcBeThN3", "space_group": "P2_1/m", "property": "effective masses", "method": {"name": "r²SCAN without spin–orbit coupling or phonons, as the bare bands' conductivity masses, averaged over each edge's carriers at 300 K", "program": "The DFT code and BoltzTraP2 26.3.1", "known_error": "We have no test on the bands of thorium, whose masses depend strongly on the functional."}, "notes": ["A carrier's mass is the harmonic mean over directions.", "The distance to the next band is the least at one k-point, among the states within 0.1 eV of the edge.", "In reality an actinide's 5f bands are much changed by spin–orbit coupling and by correlation, which are left out, so the figures for any edge that is made of them are only a rough guide.", "Coordinates of k are in the reciprocal axes of the conventional cell.", "The remaining notes are on the crystal's structure and ground state.", "With spin–orbit coupling a gap in r²SCAN is usually too narrow, so it needn't be nearer the real one than the gap without."], "values": {"electron_mass_mₑ": 0.56, "electron_masses_by_direction_mₑ": {"along b": 0.38, "at 10° from c": 0.5, "at 10° from the normal to the bc plane": 1.3}, "electron_density_of_states_mass_mₑ": 0.61, "effective_density_of_conduction_states_at_300_K_per_cm3": 1.2e+19, "conduction_bottom_at": "Γ", "distance_to_the_next_conduction_band_eV": 0.89, "hole_mass_mₑ": 0.82, "hole_masses_by_direction_mₑ": {"normal to the ab plane": 0.65, "along b": 0.66, "along a": 1.7}, "hole_density_of_states_mass_mₑ": 1.9, "effective_density_of_valence_states_at_300_K_per_cm3": 6.5e+19, "valence_top_at": "zone-boundary point k = (0.5, 0.5, 0)", "distance_to_the_next_valence_band_eV": 0.0}, "structure": {"cell": {"a": 7.162, "b": 3.568, "c": 7.674, "beta": 100.86}, "sites": [["Be", "2e", 0.1041, 0.25, 0.0655], ["Ac", "2e", 0.7188, 0.25, 0.1737], ["Th", "2e", 0.6913, 0.25, 0.6549], ["N", "2e", 0.343, 0.25, 0.1273], ["N", "2e", 0.3481, 0.25, 0.5755], ["N", "2e", 0.9923, 0.25, 0.855]], "relaxed_in": "r²SCAN", "starting_structure": "a calculated one from the Alexandria database"}, "ground_state": {"method": "r²SCAN", "program": "dft", "energy_above_hull_meV_per_atom": 17, "magnetic_order": "none"}, "notes_on_the_results": {"notes": ["Two bands meet at the valence top, to within 5 meV.", "The remaining notes are on the crystal's structure and ground state.", "At its size, the gap in r²SCAN is typically 20 to 40% too narrow, by our tests, and can be under half the real one."]}, "run_times": {"this_property": ["r²SCAN single point with band energies, 5 runs (12 atoms, 120 k-points): from 10 s (bands at 320 k-points) to 33 s (bands at 77 k-points) on 16 vCPUs, summing to 2.0 min.", "r²SCAN single point with band energies, 2 runs (12 atoms, 120 k-points): 17 s (bands at 1 k-point) and 21 s (bands at 19 k-points) on 4 vCPUs (Intel Xeon).", "BoltzTraP2, band interpolation and Boltzmann transport (12 atoms, 5 bands, 599 irreducible k-points): 24 s on 4 vCPUs (Intel Xeon).", "Together these used 36 vCPU-minutes."]}}